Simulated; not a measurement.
{"formula": "CrB4", "space_group": "Immm", "property": "core-level binding energy in X-ray photoemission", "of": {"line": "B 1s"}, "method": {"name": "HSE06 without the valence electrons' spin–orbit coupling, with a core electron lifted to the Fermi level on one atom in a supercell of 80 atoms, and the valence electrons relaxed (ΔSCF)", "program": "dft", "known_error": "In our tests without moments, this calculation in HSE06 missed 25 measured lines of B to Ti by 0.45 eV on average, mostly on the low side."}, "notes": ["The energies are the calculation's own, with no measured line to set their scale. In the supercell, the DFT code's search for a lower state of the electrons was off. Satellites, vibrations and surfaces are left out.", "The remaining notes are on the crystal's structure and ground state.", "A real form can lie above another if it is made at high pressure or temperature. DFT can also misrank two forms, as r²SCAN puts rutile above anatase, and hcp Co above bcc.", "r²SCAN puts the magnetic metals Cr, Fe and Co too low in energy beside many of their compounds, so one that has been made can seem unstable, most of all where that element is among its competing phases."], "caution": "The crystal's structure or ground state is in some doubt; see the notes after the results.", "values": {"binding_energy_from_the_fermi_level_eV": 187.68, "counted_from": "the Fermi level"}, "structure": {"cell": {"a": 2.85, "b": 4.731, "c": 5.46}, "sites": [["Cr", "2a", 0, 0, 0], ["B", "8l", 0, 0.1961, 0.3422]], "relaxed_in": "r²SCAN", "starting_structure": "a calculated one from the Materials Project"}, "ground_state": {"method": "r²SCAN", "program": "dft", "energy_above_hull_meV_per_atom": 9, "magnetic_order": "none"}, "notes_on_the_results": {"notes": ["The same calculation in plain r²SCAN gives 188.07 eV. Part of that difference is the core's own, and alike in all of the element's crystals.", "The remaining notes are on the crystal's structure and ground state.", "The crystal lies 9 meV per atom above another structure of this formula, one from the Materials Project in space group Pnnm."]}, "run_times": {"this_property": ["HSE06 single point (5 atoms, 768 k-points): 48 s on 16 vCPUs (AMD EPYC).", "HSE06 ΔSCF core-level binding energy from a ground state and a spin-polarised core-hole run (80 atoms, 45 k-points): 85 min on 32 vCPUs (AMD EPYC).", "r²SCAN single point (5 atoms, 720 k-points): 8 s on 4 vCPUs (AMD EPYC).", "r²SCAN ΔSCF core-level binding energy from a ground state and a spin-polarised core-hole run (80 atoms, 45 k-points): 3.9 min on 16 vCPUs (AMD EPYC).", "Together these used 46 vCPU-hours."]}}